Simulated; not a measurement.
{"formula": "AgC3N2H6S", "space_group": "P-1", "property": "point defect", "of": {"defect": "Si on N's site", "site_is_one_of": [["N", "2i", 0.2424, 0.6766, 0.6912], ["N", "2i", 0.3988, 0.2592, 0.9345]]}, "method": {"name": "r²SCAN+rVV10 supercell at one k-point, searched from several starting structures in PBEsol, corrected for its size, and set against HSE06's band edges", "program": "VASP 6.6.1, with our DFT code for the band edges and the permittivity, and pydefect 0.10.1 for the correction", "known_error": "Twenty-four acceptors' levels were 0.26 eV from measured ones on average, and mostly too deep; formation energies were 0.5 eV off for Schottky and Frenkel pairs, nearly all in halides, and a like calculation of neutral oxygen vacancies was 0.8 eV off."}, "notes": ["Charges from +3 to −1 were calculated, in a supercell of 104 atoms whose images lie 9.8 Å apart. There, at one mean-value k-point, away from Γ, VASP relaxed 19 defect structures with PBEsol, and then, with r²SCAN+rVV10, the best at each charge that the defect held. A relaxation stops, often at its first step in the second functional, once it is predicted to gain under 4 meV more in the first or 8 meV in the second, and that gain is counted. One that runs out of steps may have up to 50 meV left. The size correction (after Kumagai and Oba) uses a static permittivity of 3.7 to 5.5 by axis.", "Each charge's spin was chosen at a k-point that splits degenerate levels, and in PBEsol unless another came close there, so a higher one may be the true one. Only the nearest neighbours are listed, so longer bonds may be left out.", "The remaining notes are on the crystal's structure and ground state.", "r²SCAN+rVV10 puts Cu's and Ag's filled d levels too high, so such a compound's gap is typically 0.6 to 1.1 eV too narrow, and can close."], "caution": "Some of these results are doubtful; see the notes after them.", "structure": {"cell": {"a": 5.909, "b": 6.994, "c": 7.371, "alpha": 73.72, "beta": 70.31, "gamma": 81.85}, "sites": [["Ag", "2i", 0.0287, 0.1491, 0.1051], ["C", "2i", 0.3915, 0.7541, 0.1337], ["C", "2i", 0.4621, 0.0629, 0.4116], ["C", "2i", 0.4997, 0.7169, 0.6337], ["N", "2i", 0.2424, 0.6766, 0.6912], ["N", "2i", 0.3988, 0.2592, 0.9345], ["H", "2i", 0.1904, 0.7002, 0.5679], ["H", "2i", 0.2215, 0.5295, 0.7613], ["H", "2i", 0.2708, 0.0466, 0.4383], ["H", "2i", 0.3956, 0.3421, 0.4953], ["H", "2i", 0.4381, 0.9907, 0.7216], ["H", "2i", 0.4358, 0.3632, 0.242], ["S", "2i", 0.0977, 0.7668, 0.2354]], "relaxed_in": "r²SCAN+rVV10", "starting_structure": "a measured one from the Crystallography Open Database"}, "values": {"stable_charges": null, "transition_levels": null, "formation_energy_with_fermi_level_at_valence_band_top_eV": null, "formation_energy_with_fermi_level_in_mid_gap_eV": null}, "ground_state": {"method": "r²SCAN+rVV10", "program": "our DFT code", "energy_above_hull_meV_per_atom": 168, "magnetic_order": "none"}, "notes_on_the_results": {"notes": ["The band edges are HSE06's, by our DFT code, 4.4 eV apart. Aligned by the mean electrostatic potential, HSE06's valence-band top lies 0.56 eV below r²SCAN+rVV10's, and its conduction-band bottom 0.43 eV above r²SCAN+rVV10's, whose gap is 3.42 eV with the supercell's settings. Unless it is said below, a deep level stays put while those edges move, so its depth changes by that edge's shift.", "The defect's levels aren't settled, since at a charge of +3 the whole cell rearranged. Started from the same rearrangement, the perfect supercell gains nothing that matters in PBEsol, so the rearrangement is the defect's own, and reaches too far for this cell.", "The study goes on without counting those runs of the defect, so none of the numbers below is settled. That leaves no calculated state at a charge of +3, though one there may be stable. It may lie far lower, so any formation energy below may be far too high, and any charge beyond those that were calculated is a guess. As the Fermi level rises through the gap, the defect's charge goes from +1 to 0, then −1. (+1/0) lies 1.14 eV above the valence-band top and 3.27 eV below the conduction-band bottom. (0/−1) lies 2.42 eV above the valence-band top and 1.99 eV below the conduction-band bottom. A missing state could only deepen the acceptor level.", "At a charge of −1, it has 1 C at 1.66 Å, where N had 1 C at 1.17 Å, and lies 0.6 Å off the site. At a charge of 0, with one unpaired electron and 77% of the atoms' spin on one S, one C and one Si, it has 1 C at 1.69 Å, where N had 1 C at 1.17 Å, and lies 0.4 Å off the site. At a charge of +1, with two unpaired electrons and 73% of the atoms' spin on one S, one Si and one C, it has 1 C at 1.72 Å, where N had 1 C at 1.17 Å, and lies 0.4 Å off the site.", "Formation energy, not settled: 6.55 eV with the Fermi level in mid-gap (5.42 eV at the valence-band top and 4.56 eV at the conduction-band bottom), with chemical potentials, counted from the elements at 0 K, of −3.00 eV for Si and −0.13 eV for N, in equilibrium with elemental Ag, elemental C, solid Ag₂S from the Materials Project, solid C₃H₆N₆, solid (NH₄)₂S from OQMD and solid Si₂N₃H from Alexandria. By these energies the crystal can't form from H₂ and N₂ at 1000 K and 1 bar (−0.71 eV for H and −1.03 eV for N), so, of the growths that its competing phases allow, the one that needs the least of those gases is taken, whether or not it is the best. These energies put the crystal 168 meV per atom above its competing phases of other formulas, so it is taken as level with them, which narrows the chemical potentials' range or fixes them.", "At a charge of −1 the defect can capture a hole from the valence-band top, which frees 2.42 eV. Its luminescence isn't settled, since its levels aren't, so these numbers are only for information. The atoms then move, by 5.6 amu^½ Å in mass-weighted distance, and give 0.36 eV to phonons, so the emission peaks at 2.06 eV. Of that relaxation, 0.17 eV is the correction for the cell's size, mostly for the ions' polarisation beyond it. The motion and its forces are only those within the cell. By the forces that set off that motion, the phonons' mean energy is 105 meV, and so the Huang–Rhys factor is 3.4. That makes the band 0.46 eV wide at half its height in the cold, and 0.46 eV at 300 K. The two states' parabolas cross 3.0 eV up, which is the classical barrier to capture without light. Any error in HSE06's gap passes into these energies.", "It didn't settle on every site, so a lower one may have been missed.", "These further numbers aren't settled. A state at a charge of +3 isn't counted, since the whole cell rearranged. If it is counted, then by r²SCAN+rVV10's own states, at +3, +2, +1, 0 and −1, the uncounted state at a charge of +3 misses being stable by 3.57 eV. A carrier in a wide orbital is counted from its band edge there, and moves with it from r²SCAN to HSE06. The energy of so spread a hole depends on the cell. At its one k-point, the perfect crystal's highest filled level lies 0.07 eV below the valence-band top.", "The remaining notes are on the crystal's structure and ground state.", "Its volume ends 6% smaller than in the measured structure from which it began. The calculation leaves out thermal and zero-point expansion."]}, "run_times": {"this_property": ["Our DFT code, r²SCAN single point (26 atoms, 36 k-points): 14 s on 4 vCPUs (AMD EPYC).", "Our DFT code, r²SCAN single point (26 atoms, 175 k-points): 17 s on 16 vCPUs (AMD EPYC).", "Our DFT code, r²SCAN single point with band energies, 2 runs (26 atoms, 36 k-points): 8 s (bands at 156 k-points) and 10 s (bands at 59 k-points) on 16 vCPUs (AMD EPYC).", "Our DFT code, HSE06 single point with band energies (26 atoms, 24 k-points, bands at 2 k-points): 87 s on 16 vCPUs (AMD EPYC).", "Our DFT code, r²SCAN single point with band energies (26 atoms, 75 k-points, bands at 4 k-points): 8 s on 16 vCPUs (AMD EPYC).", "Our DFT code, r²SCAN DFPT Γ-point phonons, permittivity and Born charges with their ground state (26 atoms, 36 k-points, further k-points of its own for the field's response): 53 s on 16 vCPUs (AMD EPYC).", "pydefect, finite-size charge corrections, 19 runs: 2 to 4 s each on 4 vCPUs, summing to 47 s.", "Its runs, timed or not, include those on the perfect crystal, and any on an element, but not those behind its hull of competing phases."]}}